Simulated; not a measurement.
{"formula": "Rb3PaTe4", "space_group": "Cmmm", "property": "electric field gradients and quadrupole couplings", "method": {"name": "r²SCAN+rVV10", "program": "dft", "known_error": "In our tests on 74 crystals, 83 quadrupole couplings of various elements lay typically 10% from the measured ones, and within 25% four times in five, though small ones can be far off."}, "notes": ["The gradients are for atoms at rest. Vzz is the tensor's principal value of largest size. A coupling is the size of eQVzz/h, for the isotope's tabulated quadrupole moment Q (Stone, IAEA, INDC(NDS)-0833, 2021). A site's number counts its element's sites in the structure's order. The gradients are calculated with harder PAW data than usual, which can change the gradients at elements other than Pa by about a tenth.", "Spin–orbit coupling is left out, which can move the gradients at and beside Pa and Te. In our tests it moved some heavy elements' by next to nothing, and Bi's in Bi₂Se₃ by over half.", "The remaining notes are on the crystal's structure and ground state.", "Few compounds of Pa have been made, so a missing competing phase is likelier than usual.", "Without spin–orbit coupling, a narrow gap in r²SCAN+rVV10 of a compound of Sb, Te, Hg or Tl can be too wide as well as too narrow.", "With spin–orbit coupling a gap in r²SCAN+rVV10 is usually too narrow, so it needn't be nearer the real one than the gap without."], "caution": "Some of these results are doubtful; see the notes after them.", "values": {"sites": {"Rb1": {"Vzz_1e21_V_per_m2": -1.99, "asymmetry": 0.85, "isotope": "87Rb", "quadrupole_coupling_size_MHz": 6.44, "highest_NQR_line_MHz": 3.58}, "Rb2": {"Vzz_1e21_V_per_m2": -3.17, "asymmetry": 0.62, "isotope": "87Rb", "quadrupole_coupling_size_MHz": 10.2, "highest_NQR_line_MHz": 5.44}, "Pa": {"Vzz_1e21_V_per_m2": -27.4, "asymmetry": 0.59, "Vzz_axis": "along b (towards a neighbouring Te)"}, "Te1": {"Vzz_1e21_V_per_m2": -14.3, "asymmetry": 0.07}, "Te2": {"Vzz_1e21_V_per_m2": -3.68, "asymmetry": 0.75}}}, "structure": {"cell": {"a": 10.26, "b": 13.972, "c": 4.68}, "sites": [["Rb", "2a", 0, 0, 0], ["Rb", "4f", 0.25, 0.25, 0.5], ["Pa", "2b", 0.5, 0, 0], ["Te", "4h", 0.3011, 0, 0.5], ["Te", "4i", 0, 0.2908, 0]], "relaxed_in": "r²SCAN+rVV10", "starting_structure": "a calculated one from the Alexandria database"}, "ground_state": {"method": "r²SCAN+rVV10", "program": "dft", "energy_above_hull_meV_per_atom": 15, "magnetic_order": "none"}, "notes_on_the_results": {"notes": ["Where the asymmetry is near 1, Vzz's sign and axis say little."]}, "run_times": {"this_property": ["r²SCAN+rVV10 single point with electric field gradients (8 atoms, 120 k-points, 800 eV cutoff): 2.9 min on 4 vCPUs (Intel Xeon)."]}}